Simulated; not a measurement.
{"material": "amorphous Al₀.₇Zn₀.₃O₁.₃₅ on 4H-SiC", "family": "amorphous insulators on GaN and silicon carbide", "design": {"channel": "4H-SiC", "host": "Al", "guest": "Zn", "share": 0.3, "nitrogen": 0}, "what": "one cell of amorphous Al₀.₇Zn₀.₃O₁.₃₅", "formula": "Al38Zn16O73", "method": "Quenched from the melt with the learned potential PET-MAD, which also gave the vibrations, and relaxed with its cell in r²SCAN (our DFT code). The gap with vibrations is from one snapshot, so its difference from the gap at rest is noisy. A gap is at Γ. It passes over one filled level for every 20 anions, and up to as many empty ones that are spread over fewer than ten atoms. Our DFT code is version 0.2.0, and VASP is version 6.6.1, in our patched build r10. PET-MAD gives forces in two ways, as the gradient of its energy and by a quicker direct prediction, which needn't agree with it. This cell was quenched with the gradient, and the glasses in the method's own check against measurements with the direct forces. The optical permittivity is from r²SCAN in VASP.", "check_against_measurements": {"summary": "Barriers for holes were compared with 18 photoemission values from three groups, mostly of simple oxides on GaN. A change of insulator within one group's values was 0.63 eV off, against 1.03 eV for predicting no change, but among the metal oxides alone it was hardly better than predicting no change. Barriers for electrons failed the same check (1.6 eV off, no better than no change), and oxynitrides, the interface's own dipole and the other properties are unchecked.", "properties": {"barrier for holes": {"bar": "missed, with an error in a change of 0.63 eV, where 0.5 was allowed and predicting no change gives 1.03", "least_change_taken_as_resolved": "0.65 eV"}}, "failed": {"barrier for electrons": "an error in a change of 1.63 eV, against a bar of 0.50 and 1.60 for predicting no change"}}, "known_limit": "Against 12 measured cases on GaN and SiC, ten of this method's conduction edges were within about 0.8 eV, as often high as low. MgO's was about 3 eV too low, and that of an oxide of Al and Ti 1.5 eV too high. So a change in the barrier for electrons between insulators was no better than predicting none.", "caveats": ["By our own rule, a cell is partly crystallised if its cations' strongest Bragg peak is over half a perfect crystal's. Glassy ones have 0.15 to 0.4 of it, and some lie between.", "The hybrid's gaps of these glasses can miss those of real films by about 2 eV either way. Silica's is 9.9 eV against a measured 8.9 (Afanas'ev and Stesmans, 2000), and MgO's barriers on GaN are 2.3 eV for holes and 0.1 for electrons, against a measured 1.2 and 2.8 (Supardan and colleagues, 2019)."], "quench_ps": 14.4, "partly_crystallised": false, "density_g_cm3": 3.531, "optical_permittivity_zz": 2.862, "gap_ev": {"r2scan": 3.372, "hse06": 4.572, "dielectric_dependent_pbe0": 6.33, "dielectric_dependent_pbe0_with_vibrations": 6.031}, "cations": {"Al": {"anions_around": 4.421, "median_bond_angstrom": 1.791}, "Zn": {"anions_around": 4.125, "median_bond_angstrom": 1.987}}, "largest_force_left_ev_angstrom": 0.021, "structure_from_learned_potential": {"lattice_angstrom": [[11.55, 0.0, 0.0], [0.0, 11.55, 0.0], [0.0, 0.0, 11.55]], "sites_fractional": [["Al", 0.1241, 0.2504, 0.8989], ["Zn", 0.4167, 0.985, 0.4504], ["Al", 0.8707, 0.8916, 0.6254], ["O", 0.0225, 0.6411, 0.2831], ["O", 0.0172, 0.3777, 0.41], ["O", 0.8308, 0.3143, 0.7972], ["Al", 0.8877, 0.4097, 0.4804], ["O", 0.4403, 0.4039, 0.7861], ["O", 0.4476, 0.8937, 0.2246], ["O", 0.3994, 0.1363, 0.3934], ["Zn", 0.4874, 0.839, 0.9043], ["Al", 0.2986, 0.2426, 0.0853], ["O", 0.6558, 0.8077, 0.1668], ["O", 0.4135, 0.7231, 0.0064], ["Al", 0.1157, 0.3949, 0.2983], ["Al", 0.9287, 0.3355, 0.095], ["Al", 0.0714, 0.7988, 0.7003], ["O", 0.5412, 0.9675, 0.9954], ["Zn", 0.3943, 0.3057, 0.4572], ["O", 0.7519, 0.4004, 0.418], ["Zn", 0.696, 0.2045, 0.1314], ["Al", 0.3375, 0.8045, 0.6404], ["O", 0.2092, 0.1551, 0.9776], ["Al", 0.3315, 0.4243, 0.8971], ["O", 0.1958, 0.2735, 0.358], ["O", 0.0912, 0.6389, 0.6997], ["O", 0.0187, 1.0, 0.9636], ["O", 0.035, 0.1787, 0.7893], ["Zn", 0.6404, 0.4541, 0.303], ["O", 0.8465, 0.2476, 0.1855], ["O", 0.8711, 0.2828, 0.5727], ["Al", 0.8888, 0.9092, 0.3657], ["O", 0.5425, 0.3335, 0.3737], ["Zn", 0.8185, 0.1336, 0.4999], ["O", 0.2164, 0.5054, 0.2547], ["Al", 0.966, 0.2853, 0.6914], ["O", 0.7995, 0.9074, 0.0168], ["O", 0.8552, 0.6376, 0.796], ["O", 0.237, 0.3699, 0.0149], ["O", 0.2785, 0.7376, 0.2543], ["O", 0.2623, 0.9521, 0.3515], ["Al", 0.7261, 0.5098, 0.094], ["Al", 0.7014, 0.7168, 0.2901], ["O", 0.209, 0.3396, 0.8055], ["O", 0.6062, 0.0827, 0.2017], ["Zn", 0.2988, 0.7006, 0.8872], ["Al", 0.2529, 0.1236, 0.3394], ["Al", 0.57, 0.9437, 0.1465], ["O", 0.6576, 0.7809, 0.8916], ["Al", 0.1375, 0.5065, 0.7642], ["Al", 0.9717, 0.0443, 0.8232], ["Zn", 0.5629, 0.1573, 0.34], ["O", 0.8195, 0.0747, 0.803], ["O", 0.5851, 0.1881, 0.7757], ["Zn", 0.537, 0.1247, 0.939], ["Zn", 0.9659, 0.6882, 0.4384], ["O", 0.9447, 0.7568, 0.6067], ["O", 0.0193, 0.0915, 0.1524], ["Al", 0.1515, 0.9359, 0.4668], ["O", 0.4454, 0.8725, 0.5555], ["O", 0.041, 0.3973, 0.169], ["Al", 0.076, 0.2271, 0.4572], ["Al", 0.9204, 0.966, 0.0947], ["O", 0.1587, 0.0898, 0.4644], ["O", 0.8352, 0.9667, 0.5001], ["O", 0.6588, 0.1677, 0.4792], ["Al", 0.4919, 0.3577, 0.0847], ["Al", 0.9441, 0.6006, 0.6665], ["O", 0.2531, 0.5511, 0.8603], ["Al", 0.2801, 0.5624, 0.5296], ["Al", 0.7268, 0.7633, 0.0321], ["O", 0.9536, 0.1569, 0.3954], ["O", 0.6922, 0.1874, 0.9724], ["O", 0.384, 0.3404, 0.1942], ["O", 0.3601, 0.4723, 0.4291], ["Zn", 0.5281, 0.5172, 0.6994], ["O", 0.9013, 0.5512, 0.5315], ["Zn", 0.4493, 0.7271, 0.2855], ["O", 0.8364, 0.4367, 0.0196], ["Al", 0.3653, 0.4693, 0.275], ["Al", 0.2951, 0.8833, 0.2164], ["O", 0.4368, 0.236, 0.0108], ["Zn", 0.113, 0.8348, 0.0071], ["Zn", 0.1305, 0.4963, 0.0539], ["O", 0.3671, 0.2532, 0.619], ["O", 0.6191, 0.6488, 0.6766], ["Al", 0.6478, 0.3185, 0.4898], ["O", 0.9971, 0.3033, 0.9637], ["Al", 0.9164, 0.4128, 0.8796], ["Al", 0.1491, 0.0605, 0.0795], ["O", 0.2258, 0.4663, 0.6328], ["Al", 0.7344, 0.2017, 0.8298], ["O", 0.1745, 0.6396, 0.4569], ["Al", 0.1725, 0.6452, 0.3086], ["O", 0.8632, 0.6799, 0.0428], ["O", 0.4449, 0.4738, 0.9979], ["O", 0.3597, 0.8198, 0.7904], ["O", 0.2504, 0.1327, 0.1854], ["Al", 0.2329, 0.3165, 0.6549], ["O", 0.6331, 0.3847, 0.1342], ["O", 0.0277, 0.5197, 0.9057], ["Al", 0.9731, 0.6618, 0.9226], ["O", 0.9995, 0.8494, 0.146], ["O", 0.2229, 0.9254, 0.0902], ["O", 0.3782, 0.659, 0.5992], ["O", 0.7342, 0.5758, 0.2339], ["Al", 0.4945, 0.286, 0.7036], ["O", 0.1931, 0.8557, 0.6032], ["O", 0.9919, 0.4372, 0.7244], ["O", 0.1006, 0.2661, 0.6019], ["Al", 0.9187, 0.1338, 0.2547], ["O", 0.086, 0.661, 0.0561], ["O", 0.8487, 0.9985, 0.2455], ["Al", 0.9748, 0.7035, 0.1554], ["O", 0.7529, 0.8556, 0.7098], ["Zn", 0.5414, 0.7247, 0.5447], ["O", 0.6392, 0.6153, 0.0305], ["O", 0.0581, 0.7773, 0.86], ["Al", 0.4886, 0.6056, 0.059], ["O", 0.4625, 0.5712, 0.2103], ["O", 0.5818, 0.3733, 0.6133], ["Zn", 0.7378, 0.9425, 0.8649], ["Al", 0.7215, 0.7181, 0.7651], ["O", 0.8295, 0.7705, 0.3456], ["O", 0.582, 0.711, 0.3852], ["O", 0.9921, 0.9423, 0.7094], ["O", 0.0307, 0.8719, 0.4083]]}, "structure_after_r2scan": {"lattice_angstrom": [[11.283, 0.101, -0.127], [0.101, 11.531, 0.257], [-0.127, 0.257, 11.716]], "sites_fractional": [["Al", 0.1256, 0.2511, 0.9025], ["Zn", 0.4305, 0.9624, 0.4189], ["Al", 0.8694, 0.8977, 0.6269], ["O", 0.0242, 0.6352, 0.2787], ["O", 0.0135, 0.3809, 0.4067], ["O", 0.8274, 0.3173, 0.7958], ["Al", 0.8839, 0.4191, 0.4774], ["O", 0.443, 0.4042, 0.7894], ["O", 0.4529, 0.8977, 0.2468], ["O", 0.4007, 0.1304, 0.3973], ["Zn", 0.4786, 0.8406, 0.9108], ["Al", 0.3025, 0.2388, 0.0877], ["O", 0.6567, 0.809, 0.168], ["O", 0.3977, 0.7252, 0.0119], ["Al", 0.115, 0.3963, 0.2976], ["Al", 0.9296, 0.336, 0.0912], ["Al", 0.0769, 0.7983, 0.6992], ["O", 0.5266, 0.9665, 0.0055], ["Zn", 0.3821, 0.291, 0.4694], ["O", 0.7403, 0.4205, 0.4188], ["Zn", 0.6954, 0.2055, 0.1294], ["Al", 0.3486, 0.795, 0.6373], ["O", 0.2148, 0.152, 0.9807], ["Al", 0.3356, 0.4238, 0.8973], ["O", 0.1966, 0.2715, 0.3609], ["O", 0.0917, 0.6393, 0.6989], ["O", 0.0215, 0.9967, 0.9641], ["O", 0.037, 0.1811, 0.7924], ["Zn", 0.636, 0.4716, 0.2928], ["O", 0.8472, 0.2503, 0.1841], ["O", 0.8664, 0.2891, 0.5698], ["Al", 0.8835, 0.9111, 0.3722], ["O", 0.5223, 0.3521, 0.3646], ["Zn", 0.8145, 0.1438, 0.4949], ["O", 0.2258, 0.4992, 0.2581], ["Al", 0.9606, 0.2888, 0.6916], ["O", 0.7946, 0.9119, 0.0167], ["O", 0.8585, 0.6428, 0.7962], ["O", 0.237, 0.3653, 0.011], ["O", 0.2843, 0.734, 0.2573], ["O", 0.2584, 0.9492, 0.3515], ["Al", 0.7304, 0.5156, 0.0897], ["Al", 0.7098, 0.7138, 0.2882], ["O", 0.2075, 0.3403, 0.8074], ["O", 0.6002, 0.0874, 0.2028], ["Zn", 0.2817, 0.7061, 0.8857], ["Al", 0.2513, 0.1206, 0.3424], ["Al", 0.5683, 0.9468, 0.1528], ["O", 0.6547, 0.7877, 0.8902], ["Al", 0.1384, 0.5043, 0.7655], ["Al", 0.9769, 0.0441, 0.8224], ["Zn", 0.5547, 0.1699, 0.3321], ["O", 0.8219, 0.0765, 0.7996], ["O", 0.5857, 0.1881, 0.7806], ["Zn", 0.539, 0.1237, 0.9429], ["Zn", 0.9799, 0.6913, 0.4373], ["O", 0.9434, 0.7636, 0.6081], ["O", 0.0157, 0.0882, 0.1483], ["Al", 0.1535, 0.933, 0.4687], ["O", 0.4529, 0.8572, 0.5422], ["O", 0.0434, 0.396, 0.1661], ["Al", 0.0742, 0.2265, 0.4588], ["Al", 0.9176, 0.9656, 0.0959], ["O", 0.1582, 0.0865, 0.4666], ["O", 0.8319, 0.9747, 0.5], ["O", 0.6532, 0.186, 0.468], ["Al", 0.4931, 0.3595, 0.0867], ["Al", 0.9414, 0.6069, 0.6641], ["O", 0.2574, 0.5517, 0.8548], ["Al", 0.276, 0.5573, 0.5321], ["Al", 0.7232, 0.7676, 0.0319], ["O", 0.9517, 0.1596, 0.3916], ["O", 0.702, 0.1784, 0.975], ["O", 0.3846, 0.3322, 0.1917], ["O", 0.3513, 0.4635, 0.4401], ["Zn", 0.5036, 0.5286, 0.6877], ["O", 0.9051, 0.5569, 0.5303], ["Zn", 0.4505, 0.7111, 0.2929], ["O", 0.8351, 0.4404, 0.012], ["Al", 0.3808, 0.4467, 0.2909], ["Al", 0.2962, 0.882, 0.2227], ["O", 0.4427, 0.2395, 0.0123], ["Zn", 0.114, 0.8375, 0.0084], ["Zn", 0.1382, 0.4933, 0.0537], ["O", 0.3629, 0.2482, 0.6304], ["O", 0.622, 0.6483, 0.6791], ["Al", 0.633, 0.3351, 0.4829], ["O", 0.9954, 0.3006, 0.9641], ["Al", 0.915, 0.415, 0.8756], ["Al", 0.15, 0.0593, 0.0816], ["O", 0.2185, 0.4635, 0.6344], ["Al", 0.7364, 0.2014, 0.8329], ["O", 0.1729, 0.6417, 0.4531], ["Al", 0.1778, 0.637, 0.3061], ["O", 0.8643, 0.6819, 0.0343], ["O", 0.4433, 0.4778, 0.9997], ["O", 0.3675, 0.8123, 0.7844], ["O", 0.248, 0.1312, 0.1895], ["Al", 0.227, 0.3138, 0.661], ["O", 0.6376, 0.3889, 0.1345], ["O", 0.0321, 0.5172, 0.9039], ["Al", 0.9798, 0.6603, 0.9195], ["O", 0.9987, 0.8439, 0.1444], ["O", 0.2258, 0.9241, 0.0948], ["O", 0.3812, 0.6443, 0.6044], ["O", 0.7514, 0.5811, 0.2247], ["Al", 0.4942, 0.2906, 0.7067], ["O", 0.1984, 0.8501, 0.6019], ["O", 0.9891, 0.4387, 0.726], ["O", 0.0962, 0.2635, 0.6015], ["Al", 0.9198, 0.1316, 0.2531], ["O", 0.09, 0.6569, 0.0534], ["O", 0.8472, 0.9978, 0.2462], ["Al", 0.9772, 0.6972, 0.1485], ["O", 0.7496, 0.8608, 0.7088], ["Zn", 0.5635, 0.7234, 0.5391], ["O", 0.6329, 0.6235, 0.0339], ["O", 0.0806, 0.7721, 0.8594], ["Al", 0.4807, 0.6066, 0.0628], ["O", 0.4698, 0.5585, 0.2156], ["O", 0.5681, 0.3802, 0.6066], ["Zn", 0.7408, 0.9424, 0.859], ["Al", 0.7178, 0.7226, 0.7678], ["O", 0.8266, 0.7728, 0.3591], ["O", 0.5906, 0.6921, 0.3829], ["O", 0.9953, 0.9426, 0.7124], ["O", 0.0303, 0.8717, 0.4099]]}, "run_times": ["r²SCAN and HSE06 on the channel's crystal in our DFT code (8 atoms): 8 s on 16 vCPUs (Intel Xeon).", "melt and quench of the insulator on the channel with PET-MAD, 10 runs (300 atoms): 1,037 to 1,788 s each on 16 vCPUs (AMD EPYC, Intel Xeon).", "r²SCAN relaxation of the stack in our DFT code, 10 runs (396 atoms): 313 to 825 s each on 16 vCPUs (Intel Xeon).", "melt, quench and vibrations of the glass with PET-MAD, on its energy's gradient, 6 runs (127 atoms): 3,914 to 4,303 s each on 4 vCPUs (AMD EPYC).", "r²SCAN relaxation of the glass in our DFT code, 6 runs (127 atoms): 109 to 263 s each on 16 vCPUs (AMD EPYC, Intel Xeon).", "levels of the glass in our DFT code, once with HSE06 and twice with dielectric-dependent PBE0, 6 runs (127 atoms): 219 to 488 s each on 16 vCPUs (AMD EPYC, Intel Xeon)."]}